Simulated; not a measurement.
{"formula": "ZrAu6In", "space_group": "Pmm2", "property": "relaxed structure and formation energy", "method": {"name": "r²SCAN", "program": "our DFT code", "known_error": "On alloys and other crystals with few anions or none in our tests, it missed measured formation enthalpies by 0.05 eV per atom and volumes by 1.5% on average. Its competing phases and elements may have used any of our builds. Put on one zero, their energies agreed within 0.13 meV per atom in nine of ten, but about one magnetic run in fifty ended in another state."}, "notes": ["A learned potential took the relaxation's first steps, and DFT finished it. No distortion of lower symmetry was looked for, except any that an order of spins or orbitals brings, so the crystal may be unstable against one.", "The values with spin–orbit coupling rest on a further run, with no atom moved. All the others leave it out. In our tests on six compounds, our DFT code and VASP differed by 0.01 eV per atom on average in the coupling's effect on the formation energy.", "The hull is built from a list of measured and predicted phases of these elements, in the same method. Most of those were relaxed by a learned potential and then loosely by DFT, which in a few left the potential's cell as it was.", "In our tests the cohesive energies of 22 transition metals missed by 0.4 eV per atom on average, and a compound carries its elements' errors in proportion.", "The states at the Fermi level are averaged over about 0.1 eV.", "A label such as Au1 counts that element's sites, in the structure's order.", "The formation energy is relative to ω-Zr (lower in r²SCAN than its usual form), fcc Au and tetragonal In.", "Our list of phases has no other structure of this formula, so none was compared."], "structure": {"cell": {"a": 4.911, "b": 5.908, "c": 5.051}, "sites": [["Zr", "1a", 0, 0, 0], ["Au", "1b", 0, 0.5, 0.0024], ["Au", "1c", 0.5, 0, 0.6946], ["Au", "2g", 0, 0.2501, 0.4999], ["Au", "2h", 0.5, 0.245, 0.1837], ["In", "1d", 0.5, 0.5, 0.6837]], "relaxed_in": "r²SCAN", "before_relaxation": {"source": "a calculated one from the Open Quantum Materials Database", "space_group": "Pmm2", "cell": {"a": 4.934, "b": 6.005, "c": 5.085}, "sites": [["Zr", "1a", 0, 0, 0], ["Au", "1b", 0, 0.5, 0.004], ["Au", "1c", 0.5, 0, 0.688], ["Au", "2g", 0, 0.2485, 0.4987], ["Au", "2h", 0.5, 0.2442, 0.1771], ["In", "1d", 0.5, 0.5, 0.6778]]}}, "values": {"formation_energy_eV_per_atom": -0.307, "energy_above_hull_meV_per_atom": 54, "cohesive_energy_eV_per_atom": 3.89, "band_gap_eV": 0.0, "states_at_fermi_level_per_eV_per_atom": 0.4, "unenhanced_sommerfeld_coefficient_mJ_per_K2_per_mol_of_atoms": 0.95, "density_g_per_cm3": 15.72, "volume_Å3_per_atom": 18.32, "magnetic_order": "none", "formation_energy_with_spin_orbit_eV_per_atom": -0.321, "band_gap_with_spin_orbit_eV": 0.0, "states_at_fermi_level_with_spin_orbit_per_eV_per_atom": 0.41, "dimensions_of_bonding": 3, "is_polar": true, "nearest_neighbours_Å": {"Au–Au": 2.86, "Zr–Au": 2.9, "Au–In": 2.94}, "neighbours": {"Zr": "12 Au at 2.90 to 3.00 Å [anticuboctahedron]", "Au1": "8 Au (2 at 2.91, 2 at 2.94 and 4 at 3.02 Å), 2 In at 2.94 Å and 2 Zr at 2.95 Å [anticuboctahedron]", "Au2": "8 Au (2 at 2.86, 2 at 2.96 and 4 at 3.03 Å), 2 Zr at 2.90 Å and 2 In at 2.95 Å [anticuboctahedron]", "Au3": "8 Au at 2.91 to 3.03 Å, 2 Zr at 2.93 Å and 2 In at 3.01 Å [anticuboctahedron]", "Au4": "8 Au at 2.86 to 3.02 Å, 2 In at 2.94 Å and 2 Zr at 3.00 Å [anticuboctahedron]", "In": "12 Au (6 at 2.94, 2 at 2.95 and 4 at 3.01 Å) [anticuboctahedron]"}, "lowest_mixture_of_other_formulas": [{"formula": "ZrAu4", "space_group": "Pnma", "share_of_atoms": 0.625, "formation_energy_eV_per_atom": -0.464, "structure_is_from": "the Materials Project"}, {"formula": "Au10In3", "space_group": "P6_3/m", "share_of_atoms": 0.232, "formation_energy_eV_per_atom": -0.131, "structure_is_from": "the Materials Project"}, {"formula": "AuIn", "space_group": "Cmcm", "share_of_atoms": 0.143, "formation_energy_eV_per_atom": -0.28, "structure_is_from": "our own calculations"}], "energy_above_that_mixture_meV_per_atom": 54}, "notes_on_the_results": {"notes": ["No lower state came from starting with parallel or opposed spins."]}, "run_times": {"relaxation_and_ground_state": ["The learned potential PET-MAD, first guess at the structure, which DFT may not use (8 atoms): 20 s on 4 vCPUs (Intel Xeon).", "Our DFT code, r²SCAN single point, 8 runs (8 atoms): from 14 s (216 k-points, light settings) to 83 s (588 k-points) on 4 vCPUs (Intel Xeon), summing to 5.2 min.", "Our DFT code, r²SCAN single point, 4 runs (16 atoms, spin-polarised, light settings): from 25 s (100 k-points) to 32 s (5×5×5 k-mesh) on 16 vCPUs (Intel Xeon), summing to 1.8 min.", "Our DFT code, r²SCAN relaxation (8 atoms, 280 k-points, 6 steps): 15 s on 16 vCPUs (Intel Xeon).", "Our DFT code, r²SCAN single point with band energies (8 atoms, 300 k-points, bands at 264 k-points): 23 s on 16 vCPUs (Intel Xeon).", "Our DFT code, r²SCAN single point with density of states (8 atoms, 128 k-points, 1,024-point k-mesh for the density of states): 29 s on 4 vCPUs (Intel Xeon).", "Our DFT code, r²SCAN+SOC single point with density of states (8 atoms, 128 k-points, 1,024-point k-mesh for the density of states): 53 s on 16 vCPUs (Intel Xeon).", "Together these used 77 vCPU-minutes."]}}